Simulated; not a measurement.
{"formula": "Ba5P2O2", "space_group": "Ima2", "property": "point defect", "of": {"defect": "P vacancy"}, "method": {"name": "r²SCAN+rVV10 supercell at one k-point, searched from several starting structures in PBEsol, corrected for its size, and set against HSE06's band edges", "program": "VASP 6.6.1, with our DFT code for the band edges and the permittivity, and pydefect 0.10.1 for the correction", "known_error": "Seven anion vacancies' levels were 0.6 eV from measured ones on average; formation energies were 0.5 eV off for Schottky and Frenkel pairs, nearly all in halides, and a like calculation of neutral oxygen vacancies was 0.8 eV off."}, "notes": ["Charges from +3 to −1 were calculated, in a supercell of 54 atoms whose images lie 10.4 Å apart. There, at one mean-value k-point, away from Γ, VASP relaxed 13 defect structures with PBEsol, and then, with r²SCAN+rVV10, the best at each charge that the defect held. A relaxation stops, often at its first step in the second functional, once it is predicted to gain under 4 meV more in the first or 8 meV in the second, and that gain is counted. One that runs out of steps may have up to 50 meV left. The size correction (after Kumagai and Oba) uses a static permittivity taken as 19 to 21 by axis. In our DFT code's perturbation theory with r²SCAN a polar vibration is too near zero in frequency to fix the permittivity, and that vibration is taken as real and very soft.", "The remaining notes are on the crystal's structure and ground state.", "The gap in r²SCAN+rVV10 is typically 20 to 30% too narrow, by our tests."], "caution": "Some of these results are doubtful; see the notes after them.", "values": {"host_band_gap_eV": 1.87, "stable_charges": [2, 1, 0], "further_charges_may_be_stable": true, "transition_levels": [{"charges": "+2/+1", "above_valence_band_eV": 0.95, "below_conduction_band_eV": 0.91}, {"charges": "+1/0", "above_valence_band_eV": 1.52, "below_conduction_band_eV": 0.34}], "formation_energy_with_fermi_level_at_valence_band_top_eV": {"+2": -2.29, "+1": -1.33, "0": 0.19, "-1": 2.13}, "formation_energy_with_fermi_level_in_mid_gap_eV": -0.42, "growth_for_these_energies": {"favours_the_defect": "most", "chemical_potentials_from_elements_at_0_K_eV": {"P": -3.2}, "in_equilibrium_with": ["the phases into which the crystal would decompose, in its place", "elemental Ba", "solid BaO from the Materials Project", "solid Ba₄P₂O from the Materials Project"]}, "opposite_growth": {"chemical_potentials_from_elements_at_0_K_eV": {"P": -1.44}, "in_equilibrium_with": ["the phases into which the crystal would decompose, in its place", "solid BaO from the Materials Project", "solid Ba₄P₂O from the Materials Project", "solid Ba₅P₄ from the Materials Project"], "adds_to_formation_energy_eV": 1.75}, "unpaired_electrons": {"+2": 1, "+1": 0, "0": 1}, "capture_of_a_carrier": {"charge_before": 1, "captures": "hole", "zero_phonon_line_eV": 0.95, "relaxation_energy_eV": 0.36, "mean_phonon_energy_meV": 25, "huang_rhys_factor": 14.7, "classical_barrier_to_nonradiative_capture_eV": 0.24, "emission_peak_if_radiative_eV": 0.59, "emission_width_at_300_K_eV": 0.33}}, "structure": {"cell": {"a": 20.496, "b": 7.504, "c": 7.192}, "sites": [["Ba", "4b", 0.25, 0.1206, 0], ["Ba", "8c", 0.0138, 0.2443, 0.1445], ["Ba", "8c", 0.1409, 0.5624, 0.9267], ["P", "8c", 0.1085, 0.5199, 0.3866], ["O", "4a", 0, 0, 0.4008], ["O", "4b", 0.25, 0.0676, 0.3553]], "relaxed_in": "r²SCAN+rVV10", "starting_structure": "a calculated one from the Alexandria database"}, "ground_state": {"method": "r²SCAN+rVV10", "program": "our DFT code", "energy_above_hull_meV_per_atom": 20, "magnetic_order": "none"}, "notes_on_the_results": {"notes": ["Aligned by the mean electrostatic potential, HSE06's valence-band top lies 0.27 eV below r²SCAN+rVV10's, and its conduction-band bottom 0.20 eV above r²SCAN+rVV10's, whose gap is 1.39 eV with the supercell's settings. Unless it is said below, a deep level stays put while those edges move, so its depth changes by that edge's shift.", "No negative state was found to be stable in the gap (though the crossing (0/−1) lies only 0.07 eV inside the conduction band). It isn't clear whether one of its orbitals shifts with a band edge from r²SCAN to HSE06, which leaves its level (+3/+2) unsettled.", "At a charge of +3, its 7 nearest Ba (at first 3.19 to 3.54 Å away) move by up to 0.5 Å outwards and 0.1 Å inwards. At a charge of +2, with one unpaired electron and 54% of the atoms' spin on five Ba, its 7 nearest Ba (at first 3.19 to 3.54 Å away) move by up to 0.3 Å outwards and 0.1 Å inwards. At a charge of +1, its 7 nearest Ba (at first 3.19 to 3.54 Å away) move by up to 0.2 Å outwards and 0.1 Å inwards. At a charge of 0, with one unpaired electron and 64% of the atoms' spin on six Ba, its 7 nearest Ba (at first 3.19 to 3.54 Å away) move by up to 0.1 Å outwards and 0.1 Å inwards.", "These energies put the crystal 20 meV per atom above its competing phases of other formulas, which is within the functional's error, so it is taken as level with them, which narrows the chemical potentials' range or fixes them.", "At a charge of +1 the defect can capture a hole from the valence-band top, which frees 0.95 eV. The atoms then move, by 5.7 amu^½ Å in mass-weighted distance, and give 0.36 eV to phonons, so the emission peaks at 0.59 eV. Of that relaxation, 0.17 eV is the correction for the cell's size, mostly for the ions' polarisation beyond it. The motion and its forces are only those within the cell. By the forces that set off that motion, the phonons' mean energy is 25 meV, and so the Huang–Rhys factor is 15. That makes the band 0.22 eV wide at half its height in the cold, and 0.33 eV at 300 K. The two states' parabolas cross 0.24 eV up, which is the classical barrier to capture without light. Any error in HSE06's gap passes into these energies. Stiff modes rule the phonons' mean energy, so the Huang–Rhys factor is a lower bound. In our tests in GaN, this method's emission peaks were 0.15 to 0.9 eV too low.", "The energy at a charge of +3 turns on whether one of its orbitals shifts with a band edge from r²SCAN to HSE06, so neither that nor its levels are settled. Whether a charge more positive than +2 is stable isn't known, since that turns on an energy that this method can't give.", "These numbers aren't settled, and are only for information. With the Fermi level at the valence-band top, the formation energy came out at −2.38 eV at a charge of +3. Counted from the valence-band top, the runs put the level (+3/+2) at 0.09 eV.", "O₂ is taken as no richer than at 1000 K and 1 bar, and all else is at 0 K. With the Fermi level less than 1.33 eV above the valence-band top its energy is below zero, so it would form until it had pushed the Fermi level back.", "At a charge of −1, where it isn't stable, the last carriers may be the band's own, which only so small a cell holds near the defect."]}, "run_times": {"this_property": ["Our DFT code, r²SCAN single point, 2 runs (18 atoms): 23 s (24 k-points) and 48 s (72 k-points) on 4 vCPUs (AMD EPYC).", "Our DFT code, r²SCAN single point with band energies, 3 runs (18 atoms, 24 k-points): from 12 s (bands at 27 k-points) to 18 s (bands at 46 k-points) on 16 vCPUs (AMD EPYC), summing to 43 s.", "Our DFT code, HSE06 single point with band energies (18 atoms, 32 k-points, bands at 1 k-point): 2.2 min on 32 vCPUs (Intel Xeon).", "Our DFT code, r²SCAN single point with band energies (18 atoms, 32 k-points, bands at 4 k-points): 41 s on 4 vCPUs (Intel Xeon).", "Our DFT code, r²SCAN DFPT Γ-point phonons, permittivity and Born charges with their ground state (18 atoms, 32 k-points, further k-points of its own for the field's response): 1.9 min on 16 vCPUs (Intel Xeon).", "Our DFT code, r²SCAN DFPT Γ-point phonons with their ground state (18 atoms, 120 k-points): 3.6 min on 16 vCPUs (Intel Xeon).", "pydefect, finite-size charge corrections, 16 runs: 2 to 4 s each on 4 vCPUs (AMD EPYC), summing to 42 s.", "Its runs, timed or not, include those on the perfect crystal, and any on an element, but not those behind its hull of competing phases."]}}